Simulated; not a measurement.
{"formula": "NiAl", "space_group": "Pm-3m", "property": "optical response and colour of a metal", "method": {"name": "r²SCAN", "program": "dft", "known_error": "In our tests on 21 metals, its reflectance near 633 nm missed the measured one by 4 percentage points in the median, but by 19 to 28 in copper, TiN and AuAl₂, and in an earlier test by 38 in VN."}, "notes": ["The spectrum is that of independent particles, without local fields or spin–orbit coupling. The free electrons' damping isn't calculated, but taken as 0.1 eV. The transitions between bands are smeared by 0.1 eV, and their lifetimes, which would smooth peaks and dips, are left out.", "A reflectance is a flat surface's at normal incidence, and the colour is that of its mirror reflection in daylight. They and ε are means over polarisations. The film is free-standing and has that mean ε, and the sunlight is AM1.5G. The sphere is far smaller than the wavelength, and a value for a range is a mean over photon energy. The dip is the lowest clear local minimum from 390 to 750 nm, and its place is only rough.", "The lowest plasmon is taken as the first energy at which ε₁ rises through zero with an ε₂ under 2, or under 5 if that zero is sharp. The strongest peak of energy loss can lie far higher. Over 8 eV ε₁ often grazes zero, so the plasmon can be many eV wide, and another zero could have counted. Its energy hasn't been tested against measurement."], "caution": "The crystal's structure or ground state is in some doubt; see the notes after the results.", "values": {"unscreened_plasma_energy_of_free_electrons_eV": 7.3, "lowest_plasmon_eV": 18.15, "interband_onset_eV": null, "reflectance_percent": {"450 nm": 51, "550 nm": 35, "633 nm": 30, "650 nm": 31}, "permittivity_at_633_nm": {"ε1": 1.7, "ε2": 6.2}, "dip_in_reflectance": {"wavelength_nm": 630, "reflectance_percent": 30}, "interband_ε2": {"0.5 eV": 4.2, "0.75 eV": 1.4, "1 eV": 1.2, "1.25 eV": 3.1, "1.5 eV": 3.7, "2 eV": 5.9, "3 eV": 11, "5 eV": 8.7}, "colour_CIELAB": {"L*": 66, "a*": 2, "b*": -17, "C*": 17}, "sunlight_absorbed_by_an_opaque_piece_percent": 37, "daylight_through_a_10_nm_film_percent": 43, "absorption_of_a_small_sphere_in_water_um2_per_um3": {"400 to 700 nm": 19, "700 to 1350 nm": 11}, "mean_interband_ε2_from_800_to_2500_nm": 2.4}, "structure": {"cell": {"a": 2.863}, "sites": [["Ni", "1a", 0, 0, 0], ["Al", "1b", 0.5, 0.5, 0.5]], "relaxed_in": "r²SCAN", "starting_structure": "a measured one from the Crystallography Open Database"}, "ground_state": {"method": "r²SCAN", "program": "dft", "energy_above_hull_meV_per_atom": 0, "magnetic_order": "none"}, "notes_on_the_results": {"notes": ["The mean ε₁ first rises through zero at 1.88 eV, but with an ε₂ of 5.4 that is too damped to count as a plasmon. The lowest zero that is sharp, or has little loss, is the plasmon at 18.15 eV.", "Up to 8 eV, the mean ε₂ of the transitions between bands has local peaks of 17 at 2.7 eV, 19 at 4.6 eV and 11 at 6.2 eV. It is already over 1 at 0.3 eV, the lowest energy that is looked at, so no onset is given. A clear window, in which it stays under 1 just above the plasmon, is looked for only where the plasmon lies under 5 eV.", "Between 0.5 and 5 eV, a small sphere of it in water absorbs with its most prominent peak at 1.74 eV, where its cross-section for each volume is 39 μm² per μm³ and ε is −3.4 + 4.8i. By 5 eV that cross-section has risen further, to 57. The sphere's plasmon needs ε₁ near −3.5 and a small ε₂.", "The remaining notes are on the crystal's structure and ground state.", "Learned potentials relaxed some other structures of this formula and put them higher, and DFT didn't calculate them, so one may still be lower."]}, "run_times": {"this_property": ["r²SCAN single point with independent-particle optics (2 atoms, 2,916 k-points, 14 empty bands): 9 s on 4 vCPUs (AMD EPYC)."]}}